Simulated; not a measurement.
{"formula": "Y3Cu2", "space_group": "Cmmm", "property": "surface energy and work function", "of": {"face": "(1 1 0)", "termination": "Y, with Cu at 0.63 Å beneath it as cut"}, "method": {"name": "r²SCAN on a slab", "program": "dft", "known_error": "In our r²SCAN tests, work functions were 0.2 eV too low on average and up to 0.7 (37 faces of 16 crystals), and five elements' mean surface energies within 21% of measurement; compounds' are untested."}, "notes": ["The surface stress is rough: in our test on one face of a metal, it went from 0.8 to 1.9 N/m with the mesh and the thickness.", "The cut breaks 17.7 Y–Y (3.61 to 3.65 Å), 14.1 Y–Cu (3.05 Å) and 3.5 Cu–Cu (2.59 Å) bonds per nm², for the two new faces together.", "The slab is bare and stoichiometric. A learned potential (PET-OMat) chose its cut and starting positions, from which r²SCAN relaxed it. A reconstruction may have been missed, and no other thickness was tried."], "caution": "The crystal's structure or ground state is in some doubt; see the notes after the results.", "values": {"surface_energy_J_per_m2": 1.28, "work_function_eV": 3.2, "tensile_surface_stress_averaged_over_directions_N_per_m": 0.4, "outer_atoms_move_out_from_slab_middle_A": {"Y": -0.15}}, "structure": {"cell": {"a": 4.478, "b": 14.12, "c": 3.825}, "sites": [["Y", "2a", 0, 0, 0], ["Y", "4j", 0, 0.3521, 0.5], ["Cu", "4i", 0, 0.2036, 0]], "relaxed_in": "r²SCAN", "starting_structure": "a calculated one from the Alexandria database", "slab": {"atoms": 20, "thickness_A": 17.1, "surface_cell": {"a": 3.82, "b": 7.41, "gamma": 90.0}}}, "ground_state": {"method": "r²SCAN", "program": "dft", "energy_above_hull_meV_per_atom": 36, "magnetic_order": "none"}, "notes_on_the_results": {"notes": ["The remaining notes are on the crystal's structure and ground state.", "Learned potentials relaxed some other structures of this formula and put them higher, and DFT didn't calculate them, so one may still be lower."]}, "run_times": {"this_property": ["The learned potential PET-OMat, first guess at the structure, which DFT may not use (5 atoms): 12 s on 4 vCPUs (Intel Xeon).", "The learned potential PET-OMat, screening and relaxations of candidate slabs, 3 runs (at most 112 atoms): from 36 s (1 face) to 2.5 min (13 faces) on 16 vCPUs (AMD EPYC), summing to 3.7 min.", "r²SCAN relaxation in a fixed cell, 5 runs (cell with vacuum): from 12 s (10 atoms, 90 k-points, 4 steps) to 76 s (20 atoms, 50 k-points, 4 steps) on 16 vCPUs, summing to 3.4 min.", "r²SCAN single point, 4 runs: from 60 s (5 atoms, 1,768 k-points) to 77 s (10 atoms, 195 k-points, cell with vacuum) on 4 vCPUs (Intel Xeon), summing to 4.3 min.", "r²SCAN single point, 6 runs: from 10 s (10 atoms, 884 k-points) to 90 s (20 atoms, 104 k-points, cell with vacuum) on 16 vCPUs, summing to 5.3 min.", "Together these used 3.6 vCPU-hours.", "These runs were for 5 cuts of its faces together."]}}